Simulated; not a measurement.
{"title": "Selective deposition: the packing of a layer of EtOH [ethanol] on bare Co(0001)", "series": [{"series": "Selective deposition: a layer of EtOH [ethanol] on each surface", "what_changes": "the surface"}, {"series": "Selective deposition: a layer of each inhibitor on bare Co(0001)", "what_changes": "the inhibitor"}], "layer": "a layer of C₂H₅O from EtOH, held by O–Co bonds", "equation": "EtOH → C₂H₅O* + ½ H₂", "notation": "A star marks what is bound to the surface.", "method": {"slab": "The slab was cut from the bulk crystal, with 4 atomic layers. The lowest 2 are held at the bulk's places. Its pattern was then repeated in a wider cell. For this record DFT relaxed all but the 56 held atoms of the slab's 112 (Co₁₁₂), in a periodic cell of 13.03 by 13.03 Å at 120° (1.47 nm²) that is 22.5 Å high.", "dft": "Plane-wave PAW DFT, with a cutoff of 540 eV (around which the plane waves fade out), a 2×2 mesh of k-points shifted from Γ by 0.5 and 0.5 of a step, Gaussian smearing of 0.2 eV and a dipole correction. Each gas is one molecule in a box, at the same cutoff. Structures were converged on r²SCAN+rVV10's own forces, nearly always to 0.04 eV/Å, and to 0.1 unless a doubt says otherwise, by our optimiser, in which a learned potential only chooses the next point. Each energy is then a single point with a search for lower electronic states, magnetic ones included. That search keeps the slab's magnetic order.", "form": "Its form is the product of a first reaction on the clean face: scission of its O–H bond. Our rule on r²SCAN+rVV10's rates picked it as the likeliest to last, of the forms that were calculated. The hydrogen that it leaves on the face is taken to go as H₂, with no barrier calculated. The fragment may well go on to lose more, which this layer leaves out.", "search": "Molecules were added one at a time, from 885 starts in all, which the potential PET-MAD (PET-MAD-S 1.6, learned from r²SCAN without spin), with D3(BJ) added, relaxed and ranked. The molecules could change their sites, and evenly spaced starts were tried too. The best were also annealed from 450 K with a second learned potential. At each listed coverage DFT took a few steps from the best few of each search, and relaxed the lowest. A lower packing may exist.", "lower_forms": "In r²SCAN+rVV10, the search for a precursor's reactions on this layer found the cell with 7 molecules 0.19 eV lower and the layer with a hole 0.19 eV lower. DFT relaxed each such form, in which molecules or protons have moved. The energies below are the lowest forms', but the structures, their other properties and the run times are the first search's. RPBE wasn't run on all those forms, so some energies lack it."}, "known_errors": ["This method's transition states missed our check against measurements: r²SCAN+rVV10 put 18 of 19, mostly of small molecules on silicon and metals, lower against the gas than experiments do, and was off by 0.38 eV on average (76% of their mean size, or 3.7 decades in a rate at 250 °C), and rev-vdW-DF2 by 0.30 eV (59%). A second check judged r²SCAN+rVV10's mean errors by pass marks that we fixed beforehand. Its measurements are mostly of small molecules, and its desorptions mostly of weakly bound ones, near 200 K. The 55 free-energy barriers to desorption from metals were 22% off, mostly too high, which passes, but is no better than guessing one value for all (rev-vdW-DF2 was 30% off, mostly too low, and misses). Without Au and Ag r²SCAN+rVV10's error is 32%, which would miss. The 31 on bare oxides and graphite were 18% off, which passes (rev-vdW-DF2 was 29% off, and misses). The 20 prefactors of desorption were 1.5 decades off, mostly too high, which only just passes, but is no better than guessing one value for all. The 16 free-energy barriers to a first reaction on metals were 26% off, mostly too low, which misses (rev-vdW-DF2 was 26% off, mostly too low, and misses). The 14 free-energy barriers to a layer's decomposition on metals were 51% off, mostly too high, which misses, and is no better than guessing one value for all (rev-vdW-DF2 was 50% off, and misses). The worst was four times too high, in a perfect layer that left its fragments no free site, and 3 more layers gave no value. The 10 chances that a precursor reacts at a collision were 4.2 decades off, too high in 8, which misses, and is no better than guessing one value for all (rev-vdW-DF2 was 4.0 decades off, too high in 8, and misses). About half of those references are our estimates from the dose that saturates a face, whereas the calculation is for its best site. The 12 chances that H₂ or CH₄ reacts at a collision with a metal were 1.6 decades off, too high in 12, which passes (rev-vdW-DF2 was 1.0 decades off, too high in 10, and passes). The 43 full layers' densities were 27% off, which misses. On metals the outcome was right for 42 of 43 molecules that react on heating, and 18 of 27 that leave whole, which misses. Another 5 of its slowest cases hadn't ended. No rate was checked for a precursor of Mo, Ru or Hf, on a native oxide, or for any precursor on a layer.", "Of 30 random early layers that were searched again, twice as hard and from another seed, 28 (nine on conductors) were compared in r²SCAN+rVV10, as the other two had since been given another form. The full layer's count changed in 10 (36%), by one molecule in seven and by two in three, so its density is rough. At the same coverage the mean energy of adding moved by 0.05 eV on average (4% of its mean size), either way. The first molecule's moved by over 0.1 eV in five, and by 0.69 eV (32%) at most.", "Every molecule takes one form, that of the first on the clean face, and counts only if it lies about as close to the face as that. Later reactions, such as further bonds to the face or cross-links, are left out, as are the barriers to adding each molecule. The cell holds a whole number of molecules, so the density comes in steps of 0.68 per nm². A real layer has disorder and gaps that so small a cell can't show.", "Energies are electronic ones, extrapolated to no smearing, with no zero-point, thermal or entropy terms and no spin–orbit coupling. They hold for this slab and coverage, and the slab's size wasn't varied for this case.", "These are calculated steps on ideal slabs, and no forecast of whether or where a film grows, even where the methods agree. A rule that we built on such steps called 22 of 50 published cases of selective deposition rightly (44%), where always saying “no selectivity” gets 25."], "coverages": {"about": "An energy of adding is the equation's, for each molecule that was added since the row before, and is negative where that is favourable. Heights are those of each molecule's top atom above the clean face's four highest heavy atoms. The hidden share and the widest opening (a circle's diameter) are of the molecules' van der Waals spheres, seen from straight above. The spacing is the mean distance to the nearest molecule's foot. Charges are Bader's, for each molecule's largest fragment. All but the energies are r²SCAN+rVV10's.", "in_order": [{"molecules": 0, "per_nm2": 0.0, "dipole_e_Å": 0.04, "cell's_moment_muB": 200.0, "work_function_eV": 5.09}, {"molecules": 1, "per_nm2": 0.7, "energy_of_adding_eV": {"r²SCAN+rVV10": -1.08, "rev-vdW-DF2": -0.83, "optB88-vdW": -0.92, "RPBE": -0.02}, "bonds_to_the_face": {"O–Co": {"for_each_molecule": 3.0, "mean_Å": 1.97}}, "heights_Å": [4.5], "spacing_Å": 13.0, "hidden_share": 0.12, "widest_opening_Å": 9.9, "charge_e": -0.57, "dipole_e_Å": 0.44, "cell's_moment_muB": 200.6, "work_function_eV": 4.6}, {"molecules": 2, "per_nm2": 1.4, "bonds_to_the_face": {"O–Co": {"for_each_molecule": 3.0, "mean_Å": 1.98}}, "heights_Å": [4.4, 4.5], "spacing_Å": 5.1, "hidden_share": 0.25, "widest_opening_Å": 8.3, "charge_e": -0.59, "dipole_e_Å": 0.75, "cell's_moment_muB": 200.9, "work_function_eV": 4.23}, {"molecules": 3, "per_nm2": 2.0, "bonds_to_the_face": {"O–Co": {"for_each_molecule": 3.0, "mean_Å": 1.97}}, "heights_Å": [4.5, 4.5, 4.5], "spacing_Å": 6.5, "hidden_share": 0.37, "widest_opening_Å": 5.7, "charge_e": -0.59, "dipole_e_Å": 1.06, "cell's_moment_muB": 201.7, "work_function_eV": 3.84}, {"molecules": 4, "per_nm2": 2.7, "bonds_to_the_face": {"O–Co": {"for_each_molecule": 3.0, "mean_Å": 1.98}}, "heights_Å": [4.5, 4.5, 4.5, 4.5], "spacing_Å": 6.5, "hidden_share": 0.5, "widest_opening_Å": 3.1, "charge_e": -0.61, "dipole_e_Å": 1.3, "cell's_moment_muB": 202.5, "work_function_eV": 3.54}, {"molecules": 5, "per_nm2": 3.4, "bonds_to_the_face": {"O–Co": {"for_each_molecule": 3.0, "mean_Å": 1.99}}, "heights_Å": [4.4, 4.5, 4.5, 4.5, 4.5], "spacing_Å": 4.4, "hidden_share": 0.62, "widest_opening_Å": 4.4, "charge_e": -0.61, "dipole_e_Å": 1.45, "cell's_moment_muB": 202.1, "work_function_eV": 3.36}, {"molecules": 6, "per_nm2": 4.1, "bonds_to_the_face": {"O–Co": {"for_each_molecule": 3.0, "mean_Å": 1.99}}, "heights_Å": [4.4, 4.5, 4.5, 4.5, 4.5, 4.6], "spacing_Å": 3.9, "hidden_share": 0.74, "widest_opening_Å": 2.8, "charge_e": -0.62, "dipole_e_Å": 1.6, "cell's_moment_muB": 202.5, "work_function_eV": 3.18}, {"molecules": 7, "per_nm2": 4.8, "energy_of_adding": "In r²SCAN+rVV10 it's -0.80 eV between the first search's packings, and -0.99 between the lowest forms found. What lowered one of the two cells may lower the other too, so it probably lies between those.", "bonds_to_the_face": {"O–Co": {"for_each_molecule": 3.0, "mean_Å": 2.0}}, "heights_Å": [4.3, 4.4, 4.5, 4.5, 4.5, 4.7, 4.7], "spacing_Å": 3.8, "hidden_share": 0.85, "widest_opening_Å": 2.7, "charge_e": -0.63, "dipole_e_Å": 1.73, "cell's_moment_muB": 202.5, "work_function_eV": 3.03}, {"molecules": 8, "is": "the full layer", "bonds_to_the_face": {"O–Co": {"for_each_molecule": 3.0, "mean_Å": 2.0}}, "heights_Å": [4.3, 4.3, 4.4, 4.4, 4.6, 4.6, 4.7, 4.7], "spacing_Å": 3.7, "hidden_share": 0.95, "widest_opening_Å": 0.4, "charge_e": -0.63, "dipole_e_Å": 1.84, "cell's_moment_muB": 202.6, "work_function_eV": 2.89}, {"molecules": 9, "per_nm2": 6.1, "is": "one more than the full layer", "bonds_to_the_face": {"O–Co": {"for_each_molecule": 3.0, "mean_Å": 2.01}}, "heights_Å": [4.3, 4.4, 4.5, 4.6, 4.6, 4.6, 4.7, 4.7, 4.7], "spacing_Å": 3.7, "hidden_share": 0.99, "widest_opening_Å": 0.5, "charge_e": -0.63, "dipole_e_Å": 1.91, "cell's_moment_muB": 203.1, "work_function_eV": 2.8}]}, "full_layer": {"criterion": "By our own criterion the layer is full once further molecules would each gain over 0.5 eV less than the first, on average. That is the least limit that we use.", "count_by_each_method_among_the_listed_coverages": {"r²SCAN+rVV10": 7, "rev-vdW-DF2": 7, "optB88-vdW": 8}}, "values": [{"quantity": "the energy of adding the first molecule", "eV": {"r²SCAN+rVV10": -1.08, "rev-vdW-DF2": -0.83, "optB88-vdW": -0.92, "RPBE": -0.02}}, {"quantity": "the mean energy of adding a molecule, up to the full layer", "eV": {"r²SCAN+rVV10": -0.95, "rev-vdW-DF2": -0.71, "optB88-vdW": -0.83, "RPBE": 0.3}}], "notes": ["On a 3×3 mesh of k-points, r²SCAN+rVV10 moves the first molecule's energy by +0.00 eV (0%).", "On a 3×3 mesh of k-points, r²SCAN+rVV10 moves the full layer's mean energy by +0.00 eV (0%)."], "structure": {"about": "The full layer as r²SCAN+rVV10 relaxed it, in Å, without the hydrogens on carbon. The vacuum lies along +z.", "cell_in_the_plane": [[13.03, 0.0], [-6.52, 11.29]], "molecules": ["C 2.61 6.91 15.26; C 3.28 8.18 14.83; O 3.69 8.10 13.47", "C 5.86 1.26 15.26; C 6.54 2.54 14.83; O 6.95 2.45 13.47", "C 6.21 6.18 15.67; C 7.39 6.01 14.75; O 7.01 6.16 13.39", "C 9.46 0.54 15.67; C 10.65 0.36 14.75; O 10.27 0.51 13.39", "C 10.86 4.00 15.33; C 11.14 5.38 14.80; O 11.17 5.39 13.38", "C 7.60 9.64 15.33; C 7.88 11.03 14.80; O 7.91 11.03 13.38", "C 1.46 3.48 15.46; C 2.83 3.19 14.90; O 2.82 3.21 13.47", "C -1.80 9.12 15.46; C -0.43 8.84 14.90; O -0.44 8.86 13.47"], "atoms_of_the_face_that_they_are_bonded_to": "Co 10.22 4.27 12.02; Co -2.37 6.75 12.02; Co -1.86 9.15 12.10; Co -0.42 5.11 12.04; Co 0.04 7.56 12.04; Co 6.96 9.91 12.02; Co 0.89 1.11 12.02; Co 1.40 3.51 12.10; Co 2.38 8.35 11.99; Co -3.68 10.76 12.04; Co 3.30 1.91 12.04; Co 3.74 4.32 12.06; Co 4.14 6.71 12.06; Co 4.69 9.12 12.06; Co 5.64 2.71 11.99; Co 5.98 5.12 12.02; Co 6.57 7.59 12.05; Co 0.48 9.96 12.06; Co 7.39 1.06 12.06; Co 7.95 3.47 12.06; Co 8.39 5.90 11.98; Co 2.72 10.76 12.02; Co 9.83 1.94 12.05; Co 11.64 0.25 11.98"}, "run_times": ["search for a layer's packing with the learned potential PET-MAD and D3(BJ), 10 runs (120 to 192 atoms): 232 to 1,411 s each on 32 vCPUs (AMD EPYC, Intel Xeon).", "r²SCAN+rVV10 relaxation, with the learned potential PET-OMat choosing the steps, 2 runs (112 atoms): 379 to 2,900 s each on 32 vCPUs (AMD EPYC, Intel Xeon).", "r²SCAN+rVV10 single point, with a search for lower electronic states, 14 runs (112 to 184 atoms): 381 to 1,970 s each on 32 vCPUs (AMD EPYC, Intel Xeon).", "anneals by molecular dynamics, and relaxations with a learned potential, and not DFT, 9 runs (120 to 184 atoms): 135 to 226 s each on one shared H100.", "r²SCAN+rVV10 start of a relaxation, with the learned potential PET-MAD choosing the steps, 44 runs (120 to 184 atoms): 526 to 3,149 s each on 32 vCPUs (AMD EPYC, Intel Xeon).", "r²SCAN+rVV10 relaxation of a molecule in the DFT code, with the learned potential PET-MAD choosing the steps, 2 runs (2 to 9 atoms): 11 to 31 s each on 8 vCPUs (AMD EPYC).", "r²SCAN+rVV10 single point of a molecule in the DFT code, with a search for lower electronic states, 2 runs (2 to 9 atoms): 17 to 20 s each on 8 vCPUs (AMD EPYC).", "search for a layer's weakest molecule with the learned potential PET-MAD and D3(BJ) (176 atoms): 73 s on 16 vCPUs (Intel Xeon).", "r²SCAN+rVV10 relaxation, with the learned potential PET-MAD choosing the steps (168 atoms): 763 s on 32 vCPUs (AMD EPYC).", "rev-vdW-DF2 single point, with a search for lower electronic states, 10 runs (112 to 184 atoms): 249 to 791 s each on 32 vCPUs (AMD EPYC, Intel Xeon).", "optB88-vdW single point, with a search for lower electronic states, 10 runs (112 to 184 atoms): 187 to 903 s each on 32 vCPUs (AMD EPYC, Intel Xeon).", "RPBE single point, with a search for lower electronic states, 10 runs (112 to 184 atoms): 232 to 514 s each on 32 vCPUs (AMD EPYC, Intel Xeon).", "rev-vdW-DF2 single point of a molecule in the DFT code, with a search for lower electronic states, 2 runs (2 to 9 atoms): 14 to 18 s each on 8 vCPUs (AMD EPYC).", "optB88-vdW single point of a molecule in the DFT code, with a search for lower electronic states, 2 runs (2 to 9 atoms): 14 to 16 s each on 8 vCPUs (AMD EPYC).", "RPBE single point of a molecule in the DFT code, with a search for lower electronic states, 2 runs (2 to 9 atoms): 9 to 15 s each on 8 vCPUs (AMD EPYC).", "r²SCAN+rVV10 single point, with a search for lower electronic states (176 atoms): 914 s on 60 vCPUs (Intel Xeon)."]}